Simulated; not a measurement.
{"formula": "VNi4Zn3", "space_group": "P4/mmm", "property": "optical response and colour of a metal", "method": {"name": "r²SCAN", "program": "dft", "known_error": "In our tests on 21 metals, its reflectance near 633 nm missed the measured one by 4 percentage points in the median, but by 19 to 28 in copper, TiN and AuAl₂, and in an earlier test by 38 in VN."}, "notes": ["The spectrum is that of independent particles, without local fields or spin–orbit coupling. The free electrons' damping isn't calculated, but taken as 0.1 eV. The transitions between bands are smeared by 0.1 eV, and their lifetimes, which would smooth peaks and dips, are left out.", "A reflectance is a flat surface's at normal incidence, and the colour is that of its mirror reflection in daylight. They and ε are means over polarisations. The film is free-standing and has that mean ε, and the sunlight is AM1.5G. The sphere is far smaller than the wavelength, and a value for a range is a mean over photon energy.", "The lowest plasmon is taken as the first energy at which ε₁ rises through zero with an ε₂ under 2, or under 5 if that zero is sharp. The strongest peak of energy loss can lie far higher. Over 8 eV ε₁ often grazes zero, so the plasmon can be many eV wide, and another zero could have counted. Its energy hasn't been tested against measurement."], "structure": {"cell": {"a": 2.608, "c": 13.614}, "sites": [["V", "1a", 0, 0, 0], ["Ni", "2h", 0.5, 0.5, 0.1272], ["Ni", "2h", 0.5, 0.5, 0.3763], ["Zn", "1b", 0, 0, 0.5], ["Zn", "2g", 0, 0, 0.2535]], "relaxed_in": "r²SCAN", "starting_structure": "a calculated one from the Alexandria database"}, "values": {"unscreened_plasma_energy_of_free_electrons_eV": 5.01, "least_unscreened_plasma_energy_over_polarisations_eV": 4.89, "polarisation_of_plasmon_and_onset": "none, as they are those of the mean ε", "lowest_plasmon_eV": 13.57, "interband_onset_eV": null, "reflectance_percent": {"450 nm": 51, "550 nm": 60, "633 nm": 62, "650 nm": 63}, "permittivity_at_633_nm": {"ε1": -7.1, "ε2": 20}, "interband_ε2": {"0.5 eV": 56, "0.75 eV": 60, "1 eV": 41, "1.25 eV": 31, "1.5 eV": 28, "2 eV": 19, "3 eV": 12, "5 eV": 8.7}, "plasmonic_quality_−ε1/ε2_at_633_nm": 0.35, "colour_CIELAB": {"L*": 82, "a*": -1, "b*": 8, "C*": 8}, "sunlight_absorbed_by_an_opaque_piece_percent": 36, "daylight_through_a_10_nm_film_percent": 24, "width_of_hyperbolic_range_eV": 0.0, "absorption_of_a_small_sphere_in_water_um2_per_um3": {"400 to 700 nm": 18, "700 to 1350 nm": 4.2}, "mean_interband_ε2_from_800_to_2500_nm": 42}, "ground_state": {"method": "r²SCAN", "program": "dft", "energy_above_hull_meV_per_atom": 11, "magnetic_order": "none"}, "notes_on_the_results": {"notes": ["The free electrons' plasma energy is 5.01 eV (4.9 across c and 5.3 along c). The mean ε₁ first rises through zero at 3.96 eV, but with an ε₂ of 11 that is too damped to count as a plasmon. The lowest zero that is sharp, or has little loss, is the plasmon at 13.57 eV.", "Up to 8 eV, the mean ε₂ of the transitions between bands has a local peak of 14 at 4.3 eV. It is already over 1 at 0.3 eV, the lowest energy that is looked at, so no onset is given. A clear window, in which it stays under 1 just above the plasmon, is looked for only where the plasmon lies under 5 eV.", "At 633 nm, depending on the polarisation, it reflects 60% across c and 66% along c, a contrast of 6 points.", "The absorption of a small sphere of it in water has no strong, clear peak between 0.5 and 5 eV, but rises to 61 μm² per μm³ by 5 eV. The sphere's plasmon needs ε₁ near −3.5 and a small ε₂.", "From 3.11 eV to 4.22 eV, ε₁ is negative for one polarisation and positive for another. But to count as hyperbolic it has to be larger in size than ε₂ in both, and no such range is 0.05 eV wide. Within that stretch it comes nearest at 4.04 eV, where ε is 3.3 + 12i across c and −3.5 + 8.5i along c."]}, "run_times": {"this_property": ["r²SCAN single point with independent-particle optics (8 atoms, 676 k-points, 338-point k-mesh for the optics, 119 bands, k·p interpolation between the k-points): 1.9 min on 4 vCPUs (AMD EPYC)."]}}